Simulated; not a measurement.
{"material": "amorphous SiO₂/largely crystalline HfO₂ with an oxide layer of 50% Dy and 50% Ti", "family": "dipole layers between amorphous silica and largely crystalline hafnia", "design": {"dopant": "Dy", "codopant": "Ti", "share": 50}, "added_cations_1e14_per_cm2": {"Dy": 3.63, "Ti": 3.63}, "method": "Learned potentials made this structure. NEP89 quenched the two films, and PET-MAD relaxed them, and then, with every mass set to 25 u, melted the middle of the stack at 5000 K, held it at 3200 K for 4.5 ps, cooled it to 1400 K in 9 ps and then to 100 K, and relaxed it. r²SCAN in our DFT code at 500 eV (PAW, Γ point, dipole correction) then relaxed it for up to 12 steps, towards 0.12 eV/Å. Atoms tagged 0 stayed where the potentials put them, and those tagged 2 moved as one body. The undoped stacks' and crystalline oxides' values were calculated beforehand in our DFT code, with the same PAW files. A threshold shift is the vacuum step of a blank, which is the same stack with a layer of HfO₂, less this stack's. The learned potential is poor for open 4f shells, so it melted Y in place of Dy, and only the DFT relaxation tells the two apart. There Dy is trivalent, with its 4f electrons held in the core, so their levels are left out of the gap.", "check_against_measurements": "This method missed its check: for six elements, differences between mean shifts were 0.32 V off, where 0.25 was allowed and predicting no change gives 0.44. That supports a large change's direction, and not its size. The other quantities are unchecked. Measured with Dy alone, in other stacks: about −0.25 V from a 1 nm cap, of which an unknown share reached the interface (Van Elshocht et al., Journal of Vacuum Science and Technology B 27, 209, 2009). Measured with Ti alone, in other stacks: about +0.25 V for 1 nm of its oxide (Maeng et al., Applied Physics Letters 96, 082905, 2010).", "limits": "There is no silicon channel, gate metal or fixed charge, and the layer was put at the interface by hand. The potentials have no explicit long-range electrostatics. PET-MAD's energies favour large dipoles more than r²SCAN's do, so it probably exaggerates differences between layers. The slab's free faces can set its gap. The melt's height is fixed by an assumed volume for each oxide, which the added thickness mostly repeats.", "note": "This is one small glass. Its step scatters from glass to glass by 0.6 to 1.2 V, depending on the layer, so only the mean of many is a prediction. A state's shares are as our DFT code divides it among the atoms, and another division would give other shares.", "caution": "Some of these results are doubtful; see the notes after them.", "zero_of_the_shifts": "The blank only adds HfO₂ to HfO₂, which should shift nothing, yet its vacuum step lies 0.26 ± 0.05 V from that of the stack with no layer, for an unknown cause. So the zero of these shifts is unsure by about that much, and those from the blank were mostly more negative than the measured ones. This layer's mean shift is negative from the blank and positive from the stack with no layer, so the calculation doesn't show which way it moves a threshold.", "threshold_shift_of_all_cells_V": {"mean": -0.219, "standard_error": 0.068, "cells": 127, "mean_from_the_stack_with_no_layer": 0.053}, "r2SCAN": {"vacuum_step_hafnia_less_silica_eV": -1.403, "slab_gap_eV": 3.589, "highest_filled_state_shares": {"O": 0.93, "Si": 0.01, "Hf": 0.03, "Ti": 0.03, "Dy": 0.01}, "lowest_empty_state_shares": {"O": 0.21, "Si": 0.0, "Hf": 0.05, "Ti": 0.72, "Dy": 0.02}, "threshold_shift_V": 0.108, "largest_force_left_eV_per_angstrom": 0.049, "dopants": {"Dy": {"effective_coordination_number": 5.3, "oxygen_bond_angstrom": 2.225, "share_of_its_oxygens_on_Si": 0.14, "share_of_its_oxygens_on_Hf": 0.81}, "Ti": {"effective_coordination_number": 4.22, "oxygen_bond_angstrom": 1.844, "share_of_its_oxygens_on_Si": 0.35, "share_of_its_oxygens_on_Hf": 0.47}}, "Si_O_Si_bridges": 44, "oxygens_on_one_Si": 8, "O_O_bonds": 0}, "structure_from_the_learned_potentials": {"cell_angstrom": [10.5, 10.5, 29.0], "elements": "O O Si O O O O Si O O O Si O O O Si O Si Si O O O O O O O Si O Si Si O O O Si O O Si O Si O Si O O O O Si O O Si O Si O O O O Si O O Si O O Si Si O O Si Si O Si Si O O O O Hf O O O O O O O O O Hf Hf O Hf Hf O O Hf O Hf O O O Hf O Hf Hf O O O O O O Hf Hf O O O Hf Hf O O Hf O Hf O O Hf O O O Hf O O O O Hf Hf O Hf O O O Hf O O O O Hf Hf Ti O O O Ti O Dy O O O Ti Dy O Dy Ti O O O O O O Dy", "tags": "1000100110000110010010110010011010101111100110011111001110000100111100112212111222122212111221121121212122212211121212112222122111122211211121211111111111111111111111", "positions_angstrom": [[6.406, 9.082, 9.924], [10.329, 9.98, 5.499], [3.38, 1.358, 6.202], [6.757, 5.049, 8.396], [0.843, 9.271, 9.866], [6.169, 8.656, 5.699], [4.841, 9.188, 7.881], [3.707, 8.715, 11.937], [3.507, 5.055, 12.407], [3.032, 5.545, 5.274], [8.821, 7.913, 5.575], [7.364, 7.682, 6.242], [7.902, 3.769, 6.427], [8.3, 7.605, 10.62], [3.146, 1.897, 10.409], [0.332, 0.782, 6.317], [10.494, 8.426, 7.607], [4.193, 2.054, 9.198], [10.331, 9.633, 8.696], [9.469, 2.91, 8.423], [9.769, 4.16, 11.082], [4.723, 3.605, 9.023], [5.168, 5.747, 10.395], [5.331, 0.906, 9.429], [10.488, 4.592, 6.719], [1.016, 7.548, 5.308], [10.349, 3.428, 9.74], [3.54, 8.05, 5.936], [9.413, 3.357, 6.862], [4.829, 5.887, 11.972], [0.522, 4.722, 13.602], [0.295, 0.471, 7.921], [0.558, 2.086, 10.271], [10.304, 8.426, 5.977], [4.667, 7.452, 12.244], [1.853, 0.997, 5.882], [1.003, 9.264, 11.462], [7.948, 8.458, 13.369], [3.952, 9.598, 14.788], [7.924, 7.181, 17.881], [1.784, 1.732, 11.274], [9.912, 2.078, 5.995], [6.963, 6.157, 5.939], [6.861, 3.799, 10.791], [0.878, 4.571, 9.185], [3.625, 4.202, 6.04], [1.872, 6.428, 7.439], [2.158, 8.216, 11.889], [7.757, 8.473, 9.339], [3.958, 9.382, 10.471], [5.91, 4.517, 9.659], [1.469, 0.259, 11.877], [3.558, 1.579, 7.809], [3.666, 2.724, 5.35], [8.381, 3.878, 13.204], [5.086, 9.792, 9.381], [3.853, 9.763, 13.146], [4.324, 0.111, 5.735], [2.386, 6.914, 5.956], [5.187, 4.408, 6.408], [7.48, 7.823, 7.842], [8.84, 7.808, 12.18], [4.714, 9.126, 6.28], [2.556, 3.998, 7.263], [3.763, 2.911, 14.429], [9.728, 4.754, 12.606], [6.87, 3.841, 12.436], [1.86, 2.745, 12.502], [6.7, 4.818, 6.785], [1.29, 4.928, 7.675], [10.134, 8.797, 12.142], [8.797, 9.71, 9.155], [6.355, 5.772, 23.662], [1.105, 8.526, 21.901], [2.818, 3.284, 18.475], [1.097, 5.799, 21.71], [9.59, 7.014, 16.064], [8.539, 2.129, 17.343], [6.281, 4.701, 20.005], [4.609, 8.528, 21.889], [4.608, 0.553, 21.704], [6.356, 0.522, 23.657], [9.691, 9.591, 15.925], [2.853, 5.774, 23.656], [9.858, 9.646, 22.199], [8.104, 1.809, 23.294], [6.398, 2.876, 15.77], [8.104, 7.058, 23.291], [1.028, 0.688, 19.617], [1.151, 2.079, 17.86], [6.303, 7.223, 19.735], [4.605, 1.811, 23.288], [4.604, 3.277, 21.899], [4.637, 0.782, 19.545], [8.229, 9.67, 18.26], [9.855, 8.211, 23.726], [1.304, 7.289, 17.618], [8.177, 0.619, 19.615], [6.353, 8.214, 23.713], [4.608, 6.009, 19.549], [4.605, 7.063, 23.283], [4.334, 8.082, 15.13], [6.353, 2.964, 23.723], [4.374, 4.732, 17.918], [1.101, 3.274, 21.898], [9.852, 5.769, 23.662], [8.111, 8.523, 21.901], [9.818, 8.38, 17.649], [9.85, 4.393, 22.191], [9.852, 2.962, 23.719], [4.591, 9.844, 18.114], [9.913, 4.639, 20.003], [8.017, 6.062, 19.663], [2.852, 4.394, 22.191], [2.818, 7.194, 19.729], [2.858, 8.213, 23.713], [2.854, 8.64, 18.292], [9.858, 0.521, 23.67], [9.879, 3.395, 18.265], [6.869, 8.881, 16.179], [2.853, 2.963, 23.718], [2.858, 9.646, 22.188], [8.111, 0.548, 21.714], [4.606, 5.798, 21.706], [9.878, 7.162, 19.447], [1.103, 1.81, 23.29], [2.86, 0.522, 23.655], [2.792, 9.866, 19.967], [1.105, 4.648, 17.947], [9.919, 9.969, 20.16], [8.557, 2.473, 15.303], [6.355, 4.395, 22.193], [8.102, 3.27, 21.899], [1.102, 7.06, 23.29], [6.488, 1.801, 19.47], [9.798, 1.941, 19.667], [8.102, 5.798, 21.71], [1.081, 6.062, 19.517], [2.826, 4.642, 20.027], [1.001, 9.81, 18.04], [1.101, 0.551, 21.71], [4.36, 2.114, 17.975], [6.362, 9.646, 22.188], [6.347, 8.689, 18.205], [2.566, 4.049, 13.574], [7.79, 0.739, 14.66], [6.174, 2.514, 12.995], [9.431, 4.36, 16.124], [5.34, 2.012, 14.582], [2.783, 1.896, 19.917], [0.879, 0.538, 16.075], [6.072, 5.226, 12.821], [6.345, 9.88, 20.021], [8.12, 4.682, 18.167], [8.024, 9.475, 14.974], [0.748, 5.62, 15.831], [4.992, 0.323, 15.113], [6.244, 3.319, 17.952], [8.206, 5.815, 16.553], [4.562, 7.353, 17.858], [2.718, 5.221, 15.132], [9.252, 6.294, 12.6], [6.655, 5.607, 15.833], [2.597, 9.911, 15.631], [10.381, 2.024, 14.984], [4.563, 6.18, 15.927]]}, "structure_after_r2SCAN": {"cell_angstrom": [10.5, 10.5, 29.0], "elements": "O O Si O O O O Si O O O Si O O O Si O Si Si O O O O O O O Si O Si Si O O O Si O O Si O Si O Si O O O O Si O O Si O Si O O O O Si O O Si O O Si Si O O Si Si O Si Si O O O O Hf O O O O O O O O O Hf Hf O Hf Hf O O Hf O Hf O O O Hf O Hf Hf O O O O O O Hf Hf O O O Hf Hf O O Hf O Hf O O Hf O O O Hf O O O O Hf Hf O Hf O O O Hf O O O O Hf Hf Ti O O O Ti O Dy O O O Ti Dy O Dy Ti O O O O O O Dy", "tags": "1000100110000110010010110010011010101111100110011111001110000100111100112212111222122212111221121121212122212211121212112222122111122211211121211111111111111111111111", "positions_angstrom": [[6.408, 9.108, 9.919], [10.329, 9.98, 5.499], [3.38, 1.358, 6.202], [6.757, 5.049, 8.396], [0.82, 9.254, 9.873], [6.169, 8.656, 5.699], [4.841, 9.188, 7.881], [3.659, 8.782, 11.878], [3.394, 5.134, 12.198], [3.032, 5.545, 5.274], [8.821, 7.913, 5.575], [7.364, 7.682, 6.242], [7.902, 3.769, 6.427], [8.324, 7.578, 10.504], [3.109, 1.874, 10.393], [0.332, 0.782, 6.317], [10.494, 8.426, 7.607], [4.181, 2.057, 9.2], [10.331, 9.633, 8.696], [9.469, 2.91, 8.423], [9.658, 4.193, 10.998], [4.723, 3.605, 9.023], [5.115, 5.834, 10.281], [5.332, 0.923, 9.43], [10.488, 4.592, 6.719], [1.016, 7.548, 5.308], [10.329, 3.441, 9.718], [3.54, 8.05, 5.936], [9.413, 3.357, 6.862], [4.736, 5.968, 11.844], [0.409, 4.781, 13.419], [0.295, 0.471, 7.921], [0.516, 2.101, 10.266], [10.304, 8.426, 5.977], [4.626, 7.526, 12.169], [1.853, 0.997, 5.882], [0.949, 9.254, 11.467], [7.762, 8.574, 13.088], [3.868, 9.7, 14.663], [7.706, 7.383, 17.49], [1.739, 1.725, 11.252], [9.912, 2.078, 5.995], [6.963, 6.157, 5.939], [6.833, 3.878, 10.73], [0.883, 4.571, 9.187], [3.625, 4.202, 6.04], [1.872, 6.428, 7.439], [2.127, 8.237, 11.895], [7.748, 8.507, 9.299], [3.912, 9.411, 10.406], [5.867, 4.568, 9.621], [1.367, 0.266, 11.881], [3.558, 1.579, 7.809], [3.666, 2.724, 5.35], [8.225, 3.89, 13.108], [5.086, 9.811, 9.366], [3.757, 9.911, 13.026], [4.324, 0.111, 5.735], [2.386, 6.914, 5.956], [5.187, 4.408, 6.408], [7.48, 7.823, 7.842], [8.75, 7.817, 12.074], [4.714, 9.126, 6.28], [2.556, 3.998, 7.263], [3.595, 3.101, 14.395], [9.573, 4.78, 12.502], [6.714, 3.898, 12.348], [1.813, 2.742, 12.472], [6.7, 4.818, 6.785], [1.29, 4.928, 7.675], [10.103, 8.726, 12.148], [8.788, 9.744, 9.13], [6.155, 6.022, 23.248], [0.904, 8.776, 21.488], [2.634, 3.498, 18.09], [0.896, 6.048, 21.296], [9.394, 7.226, 15.691], [8.314, 2.288, 17.126], [6.087, 4.942, 19.604], [4.408, 8.778, 21.476], [4.407, 0.803, 21.291], [6.155, 0.772, 23.244], [9.545, 9.812, 15.546], [2.652, 6.024, 23.242], [9.657, 9.896, 21.785], [7.903, 2.059, 22.881], [6.265, 3.078, 15.501], [7.903, 7.308, 22.878], [0.836, 0.911, 19.22], [0.974, 2.271, 17.458], [6.11, 7.463, 19.372], [4.404, 2.061, 22.875], [4.403, 3.527, 21.486], [4.44, 0.998, 19.147], [8.041, 9.891, 17.876], [9.654, 8.461, 23.313], [1.1, 7.495, 17.215], [8.0, 0.895, 19.175], [6.152, 8.463, 23.3], [4.4, 6.267, 19.16], [4.404, 7.313, 22.87], [4.332, 8.199, 14.853], [6.152, 3.213, 23.309], [4.204, 4.946, 17.554], [0.9, 3.524, 21.485], [9.652, 6.019, 23.248], [7.91, 8.773, 21.488], [9.603, 8.599, 17.277], [9.65, 4.643, 21.778], [9.651, 3.211, 23.306], [4.424, 10.057, 17.723], [9.725, 4.883, 19.61], [7.822, 6.298, 19.268], [2.651, 4.644, 21.778], [2.623, 7.445, 19.301], [2.658, 8.462, 23.299], [2.661, 8.9, 17.808], [9.658, 0.77, 23.257], [9.702, 3.625, 17.927], [6.735, 9.096, 15.819], [2.652, 3.212, 23.305], [2.657, 9.895, 21.774], [7.91, 0.797, 21.3], [4.406, 6.048, 21.293], [9.683, 7.389, 19.044], [0.903, 2.059, 22.877], [2.659, 0.771, 23.242], [2.597, 10.115, 19.52], [0.925, 4.858, 17.574], [9.715, 10.211, 19.745], [8.373, 2.594, 15.061], [6.154, 4.644, 21.78], [7.901, 3.52, 21.485], [0.901, 7.31, 22.877], [6.273, 2.034, 19.147], [9.652, 2.193, 19.336], [7.902, 6.047, 21.296], [0.913, 6.313, 19.119], [2.63, 4.889, 19.622], [0.762, 10.021, 17.657], [0.9, 0.801, 21.296], [4.18, 2.331, 17.594], [6.161, 9.896, 21.774], [6.16, 8.908, 17.844], [2.438, 4.184, 13.409], [7.54, 0.929, 14.34], [5.906, 2.599, 12.798], [9.272, 4.516, 15.808], [5.151, 2.159, 14.432], [2.588, 2.149, 19.537], [0.773, 0.683, 15.708], [5.941, 5.289, 12.724], [6.161, 10.118, 19.612], [7.947, 4.894, 17.804], [7.873, 9.672, 14.628], [0.58, 5.851, 15.533], [4.778, 0.496, 15.035], [6.065, 3.558, 17.668], [8.042, 6.001, 16.18], [4.392, 7.561, 17.476], [2.559, 5.43, 14.862], [9.04, 6.299, 12.574], [6.514, 5.764, 15.446], [2.51, 9.83, 15.597], [10.182, 2.145, 14.692], [4.434, 6.285, 15.619]]}, "notes_on_the_results": {"known_limit": "Where our DFT code holds a lanthanide's 4f shell in the core, it uses pslibrary's PAW files with an added f projector. That projector was set by agreement with VASP, so a repeat in VASP isn't wholly independent. "}, "run_times": ["melt and quench of 2 cells with the learned potential PET-MAD, 64 runs (166 atoms): 2,446 to 5,198 s each on 4 vCPUs (AMD EPYC, Intel Xeon).", "r²SCAN relaxation in our DFT code, 127 runs (166 atoms): 114 to 1,018 s each on 16 vCPUs (AMD EPYC, Intel Xeon).", "HSE06 single point in our DFT code, 4 runs (166 atoms): 541 to 1,932 s each on 16 vCPUs (AMD EPYC, Intel Xeon)."]}